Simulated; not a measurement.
{"formula": "VOF2", "space_group": "C2", "property": "magnetic ground state among collinear orders", "method": {"name": "r²SCAN+U (U = 1 eV on V)", "program": "dft", "known_error": "On oxides and halides with a U in our tests, it told rightly whether a magnet has a net moment or is an antiferromagnet in 158 of 184, missed measured ordered moments by 0.3 μB on average, and gave an order to 10 of 11 that really have none. Its competing phases and elements may have used any of our builds. Put on one zero, their energies agreed within 0.13 meV per atom in nine of ten, but about one magnetic run in fifty ended in another state."}, "notes": ["The moments are spins alone, and a site's is that within a sphere whose radius is about 0.4 of its atom's shortest bond.", "A label such as V1 counts that element's sites, in the structure's order.", "In our tests on five chlorides and bromides, the gap in r²SCAN with a U was up to 1.5 eV too narrow. We have tested no fluoride, whose gap may be several eV too narrow.", "A U can give moments to a compound with one d electron that really has none, as it does the metal SrVO₃, and VO₂, whose ions really pair."], "caution": "Some of these results are doubtful; see the notes after them.", "structure": {"cell": {"a": 22.572, "b": 5.09, "c": 5.312, "beta": 101.2}, "sites": [["V", "4c", 0.081, 0, 0.1266], ["V", "4c", 0.0853, 0.4887, 0.6225], ["V", "4c", 0.2486, 0.4994, 0.7305], ["O", "4c", 0.0697, 0.8231, 0.364], ["O", "4c", 0.0981, 0.2425, 0.8148], ["O", "4c", 0.2367, 0.2592, 0.5209], ["F", "2a", 0, 0.1342, 0], ["F", "2b", 0, 0.4265, 0.5], ["F", "4c", 0.0624, 0.7398, 0.8588], ["F", "4c", 0.1019, 0.3252, 0.3139], ["F", "4c", 0.1662, 0.926, 0.1538], ["F", "4c", 0.1664, 0.6302, 0.6818], ["F", "4c", 0.2342, 0.3114, 0.0264]], "relaxed_in": "r²SCAN+U (U = 1 eV on V)", "starting_structure": "a calculated one from the Materials Project"}, "values": {"magnetic_order": "ferrimagnetic", "kind_of_order_is_decided_in_this_method": false, "net_moment_μB_per_formula_unit": 0.33, "magnetisation_T": 0.078, "site_moments_μB": {"V1": -0.74, "V2": 0.74, "V3": 0.78, "O1": 0.12, "O2": -0.12, "O3": -0.15}, "list_of_orders": [{"order": "the ground state's order (spins opposed in none of the V3–V3 pairs at 3.54 Å, all of the V1–V2 pairs at 3.61 Å, none of the V2–V3 pairs at 3.62 Å, none of the V1–V1 pairs at 3.64 Å, all of the V1–V2 pairs at 3.75 Å and all of the V1–V3 pairs at 3.77 Å)", "energy_meV_per_magnetic_atom": -2.9}, {"order": "spins opposed in none of the V3–V3 pairs at 3.54 Å, all of the V1–V2 pairs at 3.61 Å, none of the V2–V3 pairs at 3.62 Å, all of the V1–V1 pairs at 3.64 Å, all of the V1–V2 pairs at 3.75 Å and all of the V1–V3 pairs at 3.77 Å", "energy_meV_per_magnetic_atom": -2.8}, {"order": "spins opposed in none of the V3–V3 pairs at 3.54 Å, half of the V1–V2 pairs at 3.61 Å, half of the V2–V3 pairs at 3.62 Å, none of the V1–V1 pairs at 3.64 Å, half of the V1–V2 pairs at 3.75 Å and all of the V1–V3 pairs at 3.77 Å", "energy_meV_per_magnetic_atom": -2.3}, {"order": "parallel spins", "energy_meV_per_magnetic_atom": 0}, {"order": "spins opposed in all of the V3–V3 pairs at 3.54 Å, all of the V1–V2 pairs at 3.61 Å, all of the V2–V3 pairs at 3.62 Å, all of the V1–V1 pairs at 3.64 Å, all of the V1–V2 pairs at 3.75 Å and all of the V1–V3 pairs at 3.77 Å", "energy_meV_per_magnetic_atom": 12.4}]}, "ground_state": {"method": "r²SCAN+U", "program": "dft", "energy_above_hull_meV_per_atom": 21}, "notes_on_the_results": {"notes": ["By their coarse meshes of k-points, the list's energies can be several meV off.", "The crystal lies 21 meV per atom above another structure of this formula, one from our own calculations in space group Cc.", "The magnetic order is undecided, since the lowest states are too close to rank with confidence. One of them has opposed spins and no net moment, and the values are for another. Spins are parallel out to 3.54 Å, and opposed in all of the V1–V2 pairs at 3.61 Å and in none of the V2–V3 pairs at 3.62 Å. The pairs that O or F bridges at over 140° are V–O–V at 3.54 Å (160°), all parallel; V–F–V at 3.75 Å (153°) and 3.77 Å (154°), all opposed; and V–F–V at 3.82 Å (150 to 161°), all parallel.", "This is the lowest state found from 45 collinear starts. The list's distances and energies, per V, are from rougher runs with fewer k-points, on the structure relaxed from parallel spins. With the full k-points, and relaxed only where that promised a gain, this state lies 2.9 meV per V below parallel spins. Relaxing this order promised next to no gain, so its structure is the one to which the parallel start relaxed. The list leaves out further states, from −2.2 up.", "The electrons with a U may settle in several states, and this is the lowest that a search found in this cell."]}}